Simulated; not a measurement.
{"formula": "ZnBe3Se4", "space_group": "P-43m", "property": "vacancy", "of": {"defect": "Zn vacancy", "charge": 0}, "method": {"name": "r²SCAN supercell, relaxed in a fixed cell", "program": "dft", "known_error": "In 25 pure metals the vacancy's energy was 0.3 eV from the measured one on average and up to 1.1 eV off, and five vacancies other than O's in compounds with a gap were 0.2 to 1.1 eV too low; no alloy or metallic compound was checked, and of magnetic compounds only two oxides, whose O vacancies were 0.3 and 0.9 eV too high."}, "notes": ["It is in a supercell of 64 atoms that repeats every 10.6 Å.", "In the compound the chemical potential of Zn is at most its element's, and wherever it is lower, the vacancy costs less by as much.", "Only the neutral defect was calculated, though in a crystal with a gap a charged one may cost less.", "The remaining notes are on the crystal's structure and ground state.", "The gap in r²SCAN is typically 20 to 30% too narrow, by our tests."], "caution": "Some of these results are doubtful; see the notes after them.", "structure": {"cell": {"a": 5.293}, "sites": [["Zn", "1a", 0, 0, 0], ["Be", "3c", 0, 0.5, 0.5], ["Se", "4e", 0.2618, 0.2618, 0.2618]], "relaxed_in": "r²SCAN", "starting_structure": "a calculated one, made by putting other elements into a structure from the Materials Project or the Crystallography Open Database and relaxing it with the learned potential PET-OMat"}, "values": {"formation_energy_with_its_atom_put_in_its_element_eV": 3.68, "the_same_with_no_atom_moved_eV": 3.81, "element_as": "hcp Zn (space group P6_3/mmc)", "change_of_net_moment_muB": 2.0}, "ground_state": {"method": "r²SCAN", "program": "dft", "energy_above_hull_meV_per_atom": 25, "magnetic_order": "none"}, "notes_on_the_results": {"notes": ["The energy with no atom moved is rough, since it adds the gain by relaxing as found on the relaxation's coarser k-points.", "Relaxing moves the nearest atoms: 4 Se by 0.10 Å inwards.", "The crystal's gap in r²SCAN is 3.17 eV, and the vacancy leaves 2.0 empty states about 0.2 eV above the valence band.", "The final run's finer k-points raised the vacancy's energy by 0.11 eV, which is included. A learned potential (PET-OMat) gave DFT its first guess, and found no other low minimum by pushing the atoms around this vacancy. A further starting structure for DFT had a new bond between two of the vacancy's anions. That gave no clearly lower form. Also relaxed: the same site from a starting structure with bonded anions, 0.40 eV higher (its largest move is Se's 0.75 Å and its shortest new contact is Se–Se at 2.46 Å). A hybrid might put the form with bonded anions lowest, since a functional without exact exchange favours holes that are spread out. HSE with 34.5% exact exchange and spin–orbit coupling puts the Te–Te pair of CdTe's Cd vacancy 0.52 eV under the tetrahedral form (Kavanagh et al., arXiv:2103.00984)."]}, "run_times": {"this_property": ["The learned potential PET-OMat, relaxations of a supercell with a vacancy (63 atoms, 1 defect position): 20 s on 16 vCPUs (AMD EPYC).", "r²SCAN relaxation in a fixed cell, 4 runs (4 k-points): from 8 s (64 atoms, 4 steps) to 19 s (63 atoms, 6 steps) on 16 vCPUs, summing to 61 s.", "r²SCAN single point, 5 runs: from 6 s (8 atoms, 32 k-points) to 43 s (63 atoms, 4 k-points, spin-polarised) on 4 vCPUs (Intel Xeon), summing to 2.3 min.", "r²SCAN single point, 5 runs (63 atoms, spin-polarised): from 24 s to 38 s (both of those: 4 k-points) on 16 vCPUs (Intel Xeon), summing to 2.6 min.", "Together these used 72 vCPU-minutes.", "Its runs, timed or not, include those on the perfect crystal, but not any shared ones behind its element's energy."]}}